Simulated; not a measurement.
{"formula": "NiPdZn6", "space_group": "P4/mmm", "property": "electric field gradients and quadrupole couplings", "method": {"name": "r²SCAN", "program": "dft", "known_error": "In our tests on 74 crystals, 83 quadrupole couplings of various elements lay typically 10% from the measured ones, and within 25% four times in five, though small ones can be far off."}, "notes": ["The gradients are for atoms at rest. Vzz is the tensor's principal value of largest size. A coupling is the size of eQVzz/h, for the isotope's tabulated quadrupole moment Q (Stone, IAEA, INDC(NDS)-0833, 2021). A site's number counts its element's sites in the structure's order."], "caution": "Some of these results are doubtful; see the notes after them.", "values": {"sites": {"Ni": {"Vzz_1e21_V_per_m2": null}, "Pd": {"Vzz_1e21_V_per_m2": null}, "Zn1": {"Vzz_1e21_V_per_m2": 1.55, "asymmetry": 0.0, "Vzz_axis": "along c", "isotope": "67Zn", "quadrupole_coupling_size_MHz": 4.56, "highest_NQR_line_MHz": 1.37}, "Zn2": {"Vzz_1e21_V_per_m2": 2.95, "asymmetry": 0.0, "Vzz_axis": "along c", "isotope": "67Zn", "quadrupole_coupling_size_MHz": 8.71, "highest_NQR_line_MHz": 2.61}, "Zn3": {"Vzz_1e21_V_per_m2": 2.06, "asymmetry": 0.12, "Vzz_axis": "at right angles to c", "isotope": "67Zn", "quadrupole_coupling_size_MHz": 6.06, "highest_NQR_line_MHz": 1.81}}}, "structure": {"cell": {"a": 3.761, "c": 7.478}, "sites": [["Ni", "1a", 0, 0, 0], ["Pd", "1b", 0, 0, 0.5], ["Zn", "1c", 0.5, 0.5, 0], ["Zn", "1d", 0.5, 0.5, 0.5], ["Zn", "4i", 0, 0.5, 0.2392]], "relaxed_in": "r²SCAN", "starting_structure": "a calculated one from the Alexandria database"}, "ground_state": {"method": "r²SCAN", "program": "dft", "energy_above_hull_meV_per_atom": 35, "magnetic_order": "none"}, "notes_on_the_results": {"notes": ["In 10²¹ V/m², Vzz comes out as +0.06 (asymmetry 0.00) at Ni and −0.26 (asymmetry 0.00) at Pd. That isn't given as a value, since it changes much with the k-points.", "At Zn1, a coarser mesh of k-points changes the gradient by 9%.", "At Zn3, a coarser mesh of k-points changes the gradient by 5%."]}, "run_times": {"this_property": ["r²SCAN single point with electric field gradients (8 atoms, 3,872 k-points): 20 s on 16 vCPUs (AMD EPYC).", "r²SCAN single point with electric field gradients (8 atoms, 1,728 k-points): 35 s on 4 vCPUs (AMD EPYC).", "Together these used 7.7 vCPU-minutes."]}}